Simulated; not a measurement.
{"formula": "GdH3", "space_group": "P-3c1", "property": "Mössbauer parameters", "of": {"nucleus": "155Gd"}, "method": {"name": "r²SCAN", "program": "dft", "known_error": "In our tests its isomer shifts missed 17 measured ones by 0.02 mm/s on average, of a range of 0.7."}, "notes": ["The parameters are for atoms at rest. Velocities are for the γ ray of 86.5 keV. The coupling is eQVzz, for the ground level's tabulated quadrupole moment Q of +1270 mb (Stone, IAEA, INDC(NDS)-0833, 2021).", "The isomer shift is against a source in SmPd₃, from the density at the nucleus by a straight line that is fitted to the measured shifts of 17 sites. Thirteen of those sites are in closely related silicides, and none is in an oxide. In our tests on three metals, Vzz was 0.4 to 1.6 times the measured one.", "Spin–orbit coupling is left out, which can move the gradients at and beside Gd. In our tests it moved some heavy elements' by next to nothing, and Bi's in Bi₂Se₃ by over half.", "The gradients are those of the magnetic state, whose order, uneven filling of the orbitals or slight distortion can give a site a gradient or an asymmetry that the structure's symmetry forbids.", "The remaining notes are on the crystal's structure and ground state.", "r²SCAN can choose the wrong magnetic order, or give one to a crystal that really has none."], "caution": "The crystal's structure or ground state is in some doubt; see the notes after the results.", "structure": {"cell": {"a": 6.432, "c": 6.694}, "sites": [["Gd", "6f", 0.3366, 0, 0.25], ["H", "2a", 0, 0, 0.25], ["H", "4d", "1/3", "2/3", 0.1893], ["H", "12g", 0.0278, 0.3498, 0.908]], "relaxed_in": "r²SCAN", "starting_structure": "a measured one from the Crystallography Open Database"}, "values": {"sites": {"Gd": {"isomer_shift_mm_per_s": 0.52, "quadrupole_coupling_mm_per_s": 3.11, "Vzz_1e21_V_per_m2": 7.07, "asymmetry": 0.08, "Vzz_axis": "towards a neighbouring H"}}}, "ground_state": {"method": "r²SCAN", "program": "dft", "energy_above_hull_meV_per_atom": 0, "magnetic_order": "antiferromagnetic", "kind_of_order_is_decided_in_this_method": false}, "notes_on_the_results": {"notes": ["No hyperfine field is given, since in our tests at Eu and Gd its contact part was 3 to 8 times the whole measured field.", "The remaining notes are on the crystal's structure and ground state.", "The magnetic order is undecided, since the lowest states are too close to rank with confidence.", "In r²SCAN, a gap as narrow as this crystal's is often half the real one, or less."]}, "run_times": {"this_property": ["r²SCAN single point with electric field gradients (24 atoms, 180 k-points, spin-polarised): 26 s on 16 vCPUs (AMD EPYC)."]}}